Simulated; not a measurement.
{"formula": "Sr5Au2Bi", "space_group": "I4/mcm", "property": "plasma frequency and Fermi velocity", "method": {"name": "r²SCAN", "program": "The DFT code and BoltzTraP2 26.3.1", "known_error": "In our tests on 28 metals, its plasma frequencies missed the measured ones by 13% in the median and were mostly too high, most of all in the magnets Fe and FeSn, at 1.7 and 2.6 times the measured."}, "notes": ["BoltzTraP2 interpolated the bands from 657 irreducible k-points. The sums over the Fermi surface are at 300 K, without spin–orbit coupling. The plasma frequency is Drude's, unscreened. All electrons are taken to have one mean free path λ, which isn't calculated. Correlations that make electrons heavier are left out.", "These are the figures of the magnetic order that is given, and can change much with that order."], "caution": "The crystal's structure or ground state is in some doubt; see the notes after the results.", "values": {"plasma_frequency_eV": 2.01, "rms_fermi_velocity_1e5_m_per_s": 3.53, "resistivity_times_mean_free_path_1e-16_ohm_m2": 46.2, "lowest_plasma_frequency_eV": 1.92, "highest_plasma_frequency_eV": 2.05, "resistivity_times_mean_free_path_along_best_axis_1e-16_ohm_m2": 44.9, "resistivity_times_mean_free_path_along_worst_axis_1e-16_ohm_m2": 49.1, "spin_polarisation_of_current_percent": 11}, "structure": {"cell": {"a": 8.489, "c": 15.583}, "sites": [["Sr", "4c", 0, 0, 0], ["Sr", "16l", 0.1688, 0.6688, 0.1376], ["Au", "8h", 0.3763, 0.8763, 0], ["Bi", "4a", 0, 0, 0.25]], "relaxed_in": "r²SCAN", "starting_structure": "a calculated one, made by putting other elements into a structure from the Materials Project or the Crystallography Open Database and relaxing it with the learned potential PET-OMat"}, "ground_state": {"method": "r²SCAN", "program": "dft", "energy_above_hull_meV_per_atom": 23, "magnetic_order": "ferromagnetic"}, "notes_on_the_results": {"notes": ["The plasma frequency is 2.05 eV in the ab plane and 1.92 along c, with a root mean square of 2.01.", "The resistivity times λ is 44.9 × 10⁻¹⁶ Ω m² in the ab plane and 49.1 along c, with a harmonic mean of 46.2.", "The mean plasma frequency is 1.50 eV for the majority spin and 1.34 eV for the minority spin, which add in squares. In these sums the two spins have 0.27 and 0.17 states per eV and atom, with root-mean-square velocities of 3.35 and 3.81 × 10⁵ m/s. With one relaxation time, the current's spin polarisation is 11%, in favour of the majority spin.", "The remaining notes are on the crystal's structure and ground state.", "DFT often gives a metal weak moments that the real one lacks, so this one's may not be real."]}, "run_times": {"this_property": ["r²SCAN single point with band energies, 10 runs (16 atoms, 200 k-points, spin-polarised): from 28 s (bands at 20 k-points) to 2.6 min (bands at 328 k-points) on 16 vCPUs, summing to 14 min.", "BoltzTraP2, band interpolation and Boltzmann transport, 5 runs (16 atoms): from 3 s (16 bands, 20 irreducible k-points) to 8 s (17 bands, 657 irreducible k-points) on 4 vCPUs (Intel Xeon), summing to 22 s.", "Together these used 3.6 vCPU-hours."]}}